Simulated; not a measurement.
{"formula": "C12H9Cl2NO4", "space_group": "P-1", "property": "Bader charges", "method": {"name": "r²SCAN+rVV10, with Bader's analysis of the density", "program": "our DFT code", "known_error": "In our tests on over 100 crystals, our DFT code's and VASP's mean charges of an element differed by 0.01 e in the median, and by about 0.3 e at most, in perchlorates, where our DFT code's match a calculation with all the electrons."}, "notes": ["Sites are numbered by element in the order of the structure's list, and are given only where an element's atoms differ by 0.05 e or more.", "A Bader charge is not an oxidation state: in a salt it's usually smaller, and in an alloy it also counts how the atoms share the space.", "Our own script averages the atoms' charges, and gives any maximum of the density on a bond between two like atoms of a non-metal or metalloid to those atoms."], "caution": "The crystal's structure or ground state is in some doubt; see the notes after the results.", "values": {"mean_charges_e": {"C": 0.39, "H": 0.21, "O": -1.2, "N": -1.37, "Cl": -0.23}, "charges_of_unlike_sites_e": {"C1": 0.46, "C2": 0.03, "C3": -0.01, "C4": 0.02, "C5": 0.5, "C6": 1.02, "C7": 0.11, "C8": 0.94, "C9": -0.02, "C10": 0.65, "C11": 0.05, "C12": 0.95, "H1": 0.15, "H2": 0.1, "H3": 0.56, "H4": 0.11, "H5": 0.13, "H6": 0.05, "H7": 0.08, "H8": 0.08, "H9": 0.66}, "mean_basin_volumes_Å3": {"C": 9.1, "H": 5.1, "O": 16.4, "N": 13.2, "Cl": 28.7}}, "structure": {"cell": {"a": 7.173, "b": 9.086, "c": 9.658, "alpha": 101.72, "beta": 104.26, "gamma": 96.6}, "sites": [["C", "2i", 0.0094, 0.4852, 0.1863], ["C", "2i", 0.0323, 0.2948, 0.589], ["C", "2i", 0.1006, 0.739, 0.3348], ["C", "2i", 0.1208, 0.628, 0.2192], ["C", "2i", 0.147, 0.4387, 0.6283], ["C", "2i", 0.2451, 0.9554, 0.9617], ["C", "2i", 0.2731, 0.1006, 0.0643], ["C", "2i", 0.2845, 0.9534, 0.8102], ["C", "2i", 0.3021, 0.4805, 0.559], ["C", "2i", 0.3447, 0.2307, 0.032], ["C", "2i", 0.3465, 0.0932, 0.7813], ["C", "2i", 0.3839, 0.2322, 0.886], ["H", "2i", 0.018, 0.3892, 0.1028], ["H", "2i", 0.0479, 0.2106, 0.4979], ["H", "2i", 0.1899, 0.6574, 0.7589], ["H", "2i", 0.191, 0.8508, 0.3663], ["H", "2i", 0.2253, 0.6517, 0.1593], ["H", "2i", 0.2599, 0.4226, 0.4426], ["H", "2i", 0.3377, 0.6035, 0.5736], ["H", "2i", 0.4334, 0.4406, 0.6121], ["H", "2i", 0.44, 0.4438, 0.0846], ["O", "2i", 0.1959, 0.8329, 0.9877], ["O", "2i", 0.2599, 0.8261, 0.7244], ["O", "2i", 0.3847, 0.3638, 0.1265], ["O", "2i", 0.4477, 0.3597, 0.8704], ["N", "2i", 0.1188, 0.5441, 0.7379], ["Cl", "2i", 0.2289, 0.1058, 0.2326], ["Cl", "2i", 0.3946, 0.0942, 0.6146]], "relaxed_in": "r²SCAN+rVV10", "starting_structure": "a measured one from the Crystallography Open Database"}, "ground_state": {"method": "r²SCAN+rVV10", "program": "our DFT code", "energy_above_hull_meV_per_atom": 289, "magnetic_order": "none"}, "notes_on_the_results": {"notes": ["The remaining notes are on the crystal's structure and ground state.", "In our tests on crystals of molecules, so narrow a gap in r²SCAN+rVV10 was typically 25 to 40% narrower than HSE06's, which may itself be too narrow."]}, "run_times": {"this_property": ["Our DFT code, r²SCAN+rVV10 single point with Bader charges (56 atoms, 80 k-points): 51 s on 16 vCPUs (Intel Xeon)."]}}